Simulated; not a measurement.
{"formula": "Mg14ZnFeO16", "space_group": "Pmmm", "property": "infrared spectrum", "method": {"name": "r²SCAN+U (U = 2.5 eV on Fe), from the harmonic vibrations at Γ and the Born charges, with those charges from Berry phases, and with the electronic permittivity in HSE06", "program": "dft", "known_error": "In our tests of r²SCAN on 200 measured infrared and Raman lines of 41 crystals, half of the frequencies were within 1.6% and nine in ten within 7%, soft ones worst, but no intensity was compared with a measurement; none of those tests was on a magnet."}, "notes": ["By symmetry, the optical modes are 12Ag + 6B1g + 6B2g + 12B3g, seen in Raman spectra alone; 19B1u + 19B2u + 17B3u, seen in infrared spectra alone; and 2Au, seen in neither.", "Only a few kinds of bond are examined in naming a mode's motion, so it may also stretch others.", "The lines are at their harmonic, transverse frequencies. Stability away from Γ wasn't calculated. Intensities are areas, averaged over directions and for a mole of the formula as it's written. A relative one has the largest as 100, and is null where symmetry forbids the line. Brackets give the direction of the field that is absorbed. Only the main shares of the kinetic energy are given.", "The remaining notes are on the crystal's structure and ground state.", "In our tests on oxides, the gap in r²SCAN with a U missed measured ones by 0.5 eV on average, and was about as often too wide as too narrow.", "r²SCAN+U can choose the wrong magnetic order, or give one to a crystal that really has none."], "caution": "Some of these results are doubtful; see the notes after them.", "structure": {"cell": {"a": 4.205, "b": 8.451, "c": 8.458}, "sites": [["Mg", "1a", 0, 0, 0], ["Mg", "1e", 0, 0.5, 0], ["Mg", "2o", 0.5, 0.2495, 0], ["Mg", "2p", 0.5, 0.2471, 0.5], ["Mg", "2s", 0.5, 0, 0.2496], ["Mg", "2t", 0.5, 0.5, 0.2474], ["Mg", "4u", 0, 0.2499, 0.25], ["Zn", "1c", 0, 0, 0.5], ["Fe", "1g", 0, 0.5, 0.5], ["O", "1b", 0.5, 0, 0], ["O", "1d", 0.5, 0, 0.5], ["O", "1f", 0.5, 0.5, 0], ["O", "1h", 0.5, 0.5, 0.5], ["O", "2m", 0, 0.2496, 0], ["O", "2n", 0, 0.2462, 0.5], ["O", "2q", 0, 0, 0.2456], ["O", "2r", 0, 0.5, 0.2438], ["O", "4v", 0.5, 0.2503, 0.251]], "relaxed_in": "r²SCAN+U (U = 2.5 eV on Fe)", "starting_structure": "a calculated one from the Materials Project"}, "values": {"infrared_active_lines": 55, "strongest_line_cm-1": 385, "its_intensity_km_per_mol": 5072, "total_intensity_km_per_mol": 19315, "highest_polar_longitudinal_frequency_cm-1": 706, "lines": [{"frequency_cm-1": 157, "symmetry": "B1u (∥ c)", "relative_intensity": 0, "raman_active": false, "kinetic_energy": "Zn 70%"}, {"frequency_cm-1": 159, "symmetry": "B3u (∥ a)", "relative_intensity": 0, "raman_active": false, "kinetic_energy": "Zn 69%"}, {"frequency_cm-1": 171, "symmetry": "B3u (∥ a)", "relative_intensity": 0, "raman_active": false, "kinetic_energy": "Fe 59%, Mg 21%"}, {"frequency_cm-1": 172, "symmetry": "B2u (∥ b)", "relative_intensity": 0, "raman_active": false, "kinetic_energy": "Zn 47%, Mg 25%, O 15%"}, {"frequency_cm-1": 205, "symmetry": "B3g", "relative_intensity": null, "raman_active": true, "kinetic_energy": "Mg 71%, O 29%"}, {"frequency_cm-1": 206, "symmetry": "B1g", "relative_intensity": null, "raman_active": true, "kinetic_energy": "Mg 68%, O 32%"}, {"frequency_cm-1": 208, "symmetry": "B1u (∥ c)", "relative_intensity": 0, "raman_active": false, "kinetic_energy": "Fe 41%, Mg 28%, O 16%"}, {"frequency_cm-1": 212, "symmetry": "B2g", "relative_intensity": null, "raman_active": true, "kinetic_energy": "Mg 70%, O 30%"}, {"frequency_cm-1": 214, "symmetry": "B3g", "relative_intensity": null, "raman_active": true, "kinetic_energy": "Mg 73%, O 27%"}, {"frequency_cm-1": 218, "symmetry": "B2u (∥ b)", "relative_intensity": 0, "raman_active": false, "kinetic_energy": "Fe 44%, Zn 27%, Mg 23%"}, {"frequency_cm-1": 246, "symmetry": "B1u (∥ c)", "relative_intensity": 0, "raman_active": false, "kinetic_energy": "Mg 64%, Fe 21%, O 15%"}, {"frequency_cm-1": 255, "symmetry": "B3u (∥ a)", "relative_intensity": 0, "raman_active": false, "kinetic_energy": "Mg 66%, O 24%"}, {"frequency_cm-1": 257, "symmetry": "B3g", "relative_intensity": null, "raman_active": true, "kinetic_energy": "Mg 91%"}, {"frequency_cm-1": 257, "symmetry": "B3u (∥ a)", "relative_intensity": 0, "raman_active": false, "kinetic_energy": "Mg 64%, O 22%"}, {"frequency_cm-1": 259, "symmetry": "Ag", "relative_intensity": null, "raman_active": true, "kinetic_energy": "Mg 94%"}, {"frequency_cm-1": 261, "symmetry": "B2u (∥ b)", "relative_intensity": 0, "raman_active": false, "kinetic_energy": "Mg 68%, O 18%"}, {"frequency_cm-1": 284, "symmetry": "B1u (∥ c)", "relative_intensity": 0, "raman_active": false, "kinetic_energy": "Mg 84%, O 16%"}, {"frequency_cm-1": 284, "symmetry": "B2u (∥ b)", "relative_intensity": 0, "raman_active": false, "kinetic_energy": "Mg 83%, O 15%"}, {"frequency_cm-1": 287, "symmetry": "B3u (∥ a)", "relative_intensity": 0, "raman_active": false, "kinetic_energy": "Mg 83%, O 17%"}, {"frequency_cm-1": 289, "symmetry": "B2u (∥ b)", "relative_intensity": 0, "raman_active": false, "kinetic_energy": "Mg 71%, O 15%"}, {"frequency_cm-1": 302, "symmetry": "B1g", "relative_intensity": null, "raman_active": true, "kinetic_energy": "Mg 83%, O 17%"}, {"frequency_cm-1": 308, "symmetry": "B2g", "relative_intensity": null, "raman_active": true, "kinetic_energy": "Mg 85%, O 15%"}, {"frequency_cm-1": 312, "symmetry": "B1u (∥ c)", "relative_intensity": 2, "raman_active": false, "kinetic_energy": "Mg 66%, O 30%"}, {"frequency_cm-1": 316, "symmetry": "Ag", "relative_intensity": null, "raman_active": true, "kinetic_energy": "Mg 71%, O 29%"}, {"frequency_cm-1": 322, "symmetry": "Ag", "relative_intensity": null, "raman_active": true, "kinetic_energy": "Mg 71%, O 29%"}, {"frequency_cm-1": 324, "symmetry": "B1u (∥ c)", "relative_intensity": 5, "raman_active": false, "kinetic_energy": "Mg 79%, O 19%"}, {"frequency_cm-1": 326, "symmetry": "B2u (∥ b)", "relative_intensity": 0, "raman_active": false, "kinetic_energy": "Mg 79%, O 20%"}, {"frequency_cm-1": 326, "symmetry": "Au", "relative_intensity": null, "raman_active": false, "kinetic_energy": "Mg 90%"}, {"frequency_cm-1": 332, "symmetry": "B1u (∥ c)", "relative_intensity": 1, "raman_active": false, "kinetic_energy": "Mg 65%, O 25%"}, {"frequency_cm-1": 335, "symmetry": "Ag", "relative_intensity": null, "raman_active": true, "kinetic_energy": "Mg 99%"}, {"frequency_cm-1": 338, "symmetry": "Ag", "relative_intensity": null, "raman_active": true, "kinetic_energy": "Mg 100%"}, {"frequency_cm-1": 342, "symmetry": "B3u (∥ a)", "relative_intensity": 7, "raman_active": false, "kinetic_energy": "Mg 76%, O 18%"}, {"frequency_cm-1": 344, "symmetry": "B2u (∥ b)", "relative_intensity": 3, "raman_active": false, "kinetic_energy": "Mg 81%"}, {"frequency_cm-1": 360, "symmetry": "B2u (∥ b)", "relative_intensity": 6, "raman_active": false, "kinetic_energy": "O 86%", "motion": "stretches Mg–O"}, {"frequency_cm-1": 360, "symmetry": "B3g", "relative_intensity": null, "raman_active": true, "kinetic_energy": "O 89%", "motion": "stretches Mg–O"}, {"frequency_cm-1": 361, "symmetry": "B1u (∥ c)", "relative_intensity": 2, "raman_active": false, "kinetic_energy": "O 72%, Mg 27%", "motion": "stretches Mg–O"}, {"frequency_cm-1": 362, "symmetry": "B3u (∥ a)", "relative_intensity": 0, "raman_active": false, "kinetic_energy": "Mg 93%"}, {"frequency_cm-1": 368, "symmetry": "B3g", "relative_intensity": null, "raman_active": true, "kinetic_energy": "Mg 96%"}, {"frequency_cm-1": 369, "symmetry": "Ag", "relative_intensity": null, "raman_active": true, "kinetic_energy": "O 91%"}, {"frequency_cm-1": 370, "symmetry": "B1g", "relative_intensity": null, "raman_active": true, "kinetic_energy": "Mg 97%"}, {"frequency_cm-1": 372, "symmetry": "B2g", "relative_intensity": null, "raman_active": true, "kinetic_energy": "Mg 97%"}, {"frequency_cm-1": 372, "symmetry": "B3g", "relative_intensity": null, "raman_active": true, "kinetic_energy": "Mg 99%"}, {"frequency_cm-1": 382, "symmetry": "B2u (∥ b)", "relative_intensity": 91, "raman_active": false, "kinetic_energy": "O 52%, Mg 48%", "motion": "stretches Mg–O"}, {"frequency_cm-1": 385, "symmetry": "B1u (∥ c)", "relative_intensity": 100, "raman_active": false, "kinetic_energy": "O 55%, Mg 45%", "motion": "stretches Mg–O"}, {"frequency_cm-1": 389, "symmetry": "B2u (∥ b)", "relative_intensity": 20, "raman_active": false, "kinetic_energy": "Mg 66%, O 32%", "motion": "stretches Mg–O"}, {"frequency_cm-1": 391, "symmetry": "B3u (∥ a)", "relative_intensity": 98, "raman_active": false, "kinetic_energy": "O 53%, Mg 47%", "motion": "stretches Mg–O"}, {"frequency_cm-1": 394, "symmetry": "B3g", "relative_intensity": null, "raman_active": true, "kinetic_energy": "O 54%, Mg 46%", "motion": "stretches Mg–O"}, {"frequency_cm-1": 399, "symmetry": "B1u (∥ c)", "relative_intensity": 6, "raman_active": false, "kinetic_energy": "Mg 64%, O 34%"}, {"frequency_cm-1": 405, "symmetry": "B3g", "relative_intensity": null, "raman_active": true, "kinetic_energy": "O 71%, Mg 29%", "motion": "stretches Mg–O"}, {"frequency_cm-1": 407, "symmetry": "B2u (∥ b)", "relative_intensity": 0, "raman_active": false, "kinetic_energy": "Mg 54%, O 43%", "motion": "stretches Mg–O"}, {"frequency_cm-1": 409, "symmetry": "B1u (∥ c)", "relative_intensity": 0, "raman_active": false, "kinetic_energy": "Mg 78%, O 22%"}, {"frequency_cm-1": 409, "symmetry": "B3g", "relative_intensity": null, "raman_active": true, "kinetic_energy": "Mg 51%, O 49%", "motion": "stretches Mg–O"}, {"frequency_cm-1": 411, "symmetry": "B2u (∥ b)", "relative_intensity": 1, "raman_active": false, "kinetic_energy": "Mg 64%, O 36%", "motion": "stretches Mg–O"}, {"frequency_cm-1": 411, "symmetry": "B3u (∥ a)", "relative_intensity": 18, "raman_active": false, "kinetic_energy": "O 61%, Mg 38%", "motion": "stretches Mg–O"}, {"frequency_cm-1": 412, "symmetry": "Ag", "relative_intensity": null, "raman_active": true, "kinetic_energy": "Mg 76%, O 24%"}, {"frequency_cm-1": 414, "symmetry": "B3u (∥ a)", "relative_intensity": 2, "raman_active": false, "kinetic_energy": "Mg 50%, O 49%", "motion": "stretches Mg–O"}, {"frequency_cm-1": 417, "symmetry": "B1u (∥ c)", "relative_intensity": 0, "raman_active": false, "kinetic_energy": "O 62%, Mg 37%", "motion": "stretches Mg–O"}, {"frequency_cm-1": 417, "symmetry": "B1g", "relative_intensity": null, "raman_active": true, "kinetic_energy": "O 67%, Mg 33%", "motion": "stretches Mg–O"}, {"frequency_cm-1": 418, "symmetry": "B2g", "relative_intensity": null, "raman_active": true, "kinetic_energy": "O 69%, Mg 31%", "motion": "stretches Mg–O"}, {"frequency_cm-1": 421, "symmetry": "B3u (∥ a)", "relative_intensity": 0, "raman_active": false, "kinetic_energy": "Mg 64%, O 36%", "motion": "stretches Mg–O"}, {"frequency_cm-1": 422, "symmetry": "B1u (∥ c)", "relative_intensity": 1, "raman_active": false, "kinetic_energy": "O 76%, Mg 24%", "motion": "stretches Mg–O"}, {"frequency_cm-1": 427, "symmetry": "B2u (∥ b)", "relative_intensity": 0, "raman_active": false, "kinetic_energy": "O 87%", "motion": "stretches Mg–O"}, {"frequency_cm-1": 440, "symmetry": "B2u (∥ b)", "relative_intensity": 2, "raman_active": false, "kinetic_energy": "O 91%", "motion": "stretches Mg–O"}, {"frequency_cm-1": 442, "symmetry": "B2u (∥ b)", "relative_intensity": 0, "raman_active": false, "kinetic_energy": "O 89%", "motion": "stretches Mg–O"}, {"frequency_cm-1": 443, "symmetry": "Ag", "relative_intensity": null, "raman_active": true, "kinetic_energy": "O 97%"}, {"frequency_cm-1": 443, "symmetry": "B3u (∥ a)", "relative_intensity": 0, "raman_active": false, "kinetic_energy": "O 83%, Mg 17%", "motion": "stretches Mg–O"}, {"frequency_cm-1": 443, "symmetry": "B1u (∥ c)", "relative_intensity": 0, "raman_active": false, "kinetic_energy": "O 92%", "motion": "stretches Mg–O"}, {"frequency_cm-1": 448, "symmetry": "B3u (∥ a)", "relative_intensity": 0, "raman_active": false, "kinetic_energy": "O 85%", "motion": "stretches Mg–O"}, {"frequency_cm-1": 450, "symmetry": "B1u (∥ c)", "relative_intensity": 2, "raman_active": false, "kinetic_energy": "O 82%, Mg 17%", "motion": "stretches Mg–O"}, {"frequency_cm-1": 450, "symmetry": "B2g", "relative_intensity": null, "raman_active": true, "kinetic_energy": "O 85%, Mg 15%", "motion": "stretches Mg–O"}, {"frequency_cm-1": 450, "symmetry": "B1g", "relative_intensity": null, "raman_active": true, "kinetic_energy": "O 83%, Mg 17%", "motion": "stretches Mg–O"}, {"frequency_cm-1": 452, "symmetry": "Ag", "relative_intensity": null, "raman_active": true, "kinetic_energy": "O 99%"}, {"frequency_cm-1": 456, "symmetry": "B3u (∥ a)", "relative_intensity": 0, "raman_active": false, "kinetic_energy": "O 93%"}, {"frequency_cm-1": 463, "symmetry": "Au", "relative_intensity": null, "raman_active": false, "kinetic_energy": "O 90%", "motion": "stretches Mg–O"}, {"frequency_cm-1": 485, "symmetry": "B3g", "relative_intensity": null, "raman_active": true, "kinetic_energy": "O 98%", "motion": "stretches Mg–O"}, {"frequency_cm-1": 492, "symmetry": "B3g", "relative_intensity": null, "raman_active": true, "kinetic_energy": "O 99%", "motion": "stretches Mg–O"}, {"frequency_cm-1": 495, "symmetry": "B2u (∥ b)", "relative_intensity": 1, "raman_active": false, "kinetic_energy": "O 97%"}, {"frequency_cm-1": 496, "symmetry": "B3u (∥ a)", "relative_intensity": 0, "raman_active": false, "kinetic_energy": "O 98%", "motion": "stretches Mg–O"}, {"frequency_cm-1": 496, "symmetry": "B1g", "relative_intensity": null, "raman_active": true, "kinetic_energy": "O 98%", "motion": "stretches Mg–O"}, {"frequency_cm-1": 497, "symmetry": "B2g", "relative_intensity": null, "raman_active": true, "kinetic_energy": "O 98%", "motion": "stretches Mg–O"}, {"frequency_cm-1": 499, "symmetry": "B1u (∥ c)", "relative_intensity": 0, "raman_active": false, "kinetic_energy": "O 93%", "motion": "stretches Mg–O"}, {"frequency_cm-1": 499, "symmetry": "B3u (∥ a)", "relative_intensity": 0, "raman_active": false, "kinetic_energy": "O 98%", "motion": "stretches Mg–O"}, {"frequency_cm-1": 537, "symmetry": "B1u (∥ c)", "relative_intensity": 2, "raman_active": false, "kinetic_energy": "O 96%"}, {"frequency_cm-1": 541, "symmetry": "B2u (∥ b)", "relative_intensity": 0, "raman_active": false, "kinetic_energy": "O 97%"}, {"frequency_cm-1": 549, "symmetry": "B3u (∥ a)", "relative_intensity": 0, "raman_active": false, "kinetic_energy": "O 100%"}, {"frequency_cm-1": 562, "symmetry": "B2u (∥ b)", "relative_intensity": 0, "raman_active": false, "kinetic_energy": "O 85%", "motion": "stretches Mg–O"}, {"frequency_cm-1": 573, "symmetry": "B1u (∥ c)", "relative_intensity": 0, "raman_active": false, "kinetic_energy": "O 79%, Mg 20%"}, {"frequency_cm-1": 577, "symmetry": "B3g", "relative_intensity": null, "raman_active": true, "kinetic_energy": "O 69%, Mg 31%"}, {"frequency_cm-1": 599, "symmetry": "Ag", "relative_intensity": null, "raman_active": true, "kinetic_energy": "O 78%, Mg 22%"}, {"frequency_cm-1": 601, "symmetry": "B1u (∥ c)", "relative_intensity": 1, "raman_active": false, "kinetic_energy": "O 74%, Mg 25%"}, {"frequency_cm-1": 607, "symmetry": "B2u (∥ b)", "relative_intensity": 0, "raman_active": false, "kinetic_energy": "O 70%, Mg 30%"}, {"frequency_cm-1": 625, "symmetry": "Ag", "relative_intensity": null, "raman_active": true, "kinetic_energy": "O 72%, Mg 28%"}, {"frequency_cm-1": 627, "symmetry": "Ag", "relative_intensity": null, "raman_active": true, "kinetic_energy": "O 72%, Mg 28%"}]}, "ground_state": {"method": "r²SCAN+U", "program": "dft", "energy_above_hull_meV_per_atom": 10, "magnetic_order": "antiferromagnetic"}, "notes_on_the_results": {"notes": ["Those differ slightly, which adds to the error of any difference between the runs, and can by itself fail a check.", "The field's k-mesh was a little too coarse. So HSE06's response is corrected by half of the change that PBEsol+U shows from that mesh to a converged one, since HSE06's electronic permittivity changed by about that share in our tests. Uncorrected, the mean electronic permittivity is 3.15. In our tests HSE06's electronic permittivity was 5% below the measured one in MnO, and 7 to 25% below PBEsol+U's in four oxides.", "The second strongest line, at 391 cm⁻¹, is 98% as strong as the strongest, so a small error could make them change places.", "The Born charges, as means over directions and each element's atoms, are 2.00 for Mg, 2.29 for Zn, 2.15 for Fe and −2.03 for O. A line's dipole needn't follow from the mean Born charges, since their principal values run from −2.71 to −1.75 for O.", "The remaining notes are on the crystal's structure and ground state.", "The lowest calculated mixture of competing phases rests on the fitted energy of Fe, with which that metal's compounds are usually off by 0.1 eV for each of its atoms, and seldom by over 0.3. Alloys and other metal-rich compounds of Fe are left out in r²SCAN+U, and one of them might lower the mixture.", "The electrons with a U may settle in several states, and the search for others didn't end, so a lower one may have been missed."]}, "run_times": {"this_property": ["r²SCAN+U finite-difference Γ-point phonons with their ground state (64 atoms, 3×3×3 k-mesh, spin-polarised): 57 min on 16 vCPUs (AMD EPYC).", "r²SCAN+U single point with Berry-phase polarisation, 49 runs (64 atoms, 3×3×3 k-mesh, spin-polarised): 15 s to 4.1 min each on 16 vCPUs, summing to 73 min.", "HSE06 single point (64 atoms, 4 k-points, spin-polarised): 15 min on 16 vCPUs (Intel Xeon).", "HSE06 DFPT permittivity and Born charges with their ground state (64 atoms, 4 k-points, spin-polarised): 29 min on 32 vCPUs (AMD EPYC).", "PBEsol+U single point, 3 runs (64 atoms, spin-polarised): from 14 s (3×3×3 k-mesh) to 81 s (96 k-points) on 16 vCPUs, summing to 1.8 min.", "PBEsol+U search for the lowest filling of the orbitals (64 atoms, 4 k-points, spin-polarised, light settings): 82 s on 16 vCPUs (AMD EPYC).", "PBEsol+U single point with band energies, 2 runs (64 atoms, 96 k-points, spin-polarised): 63 s (bands at 43 k-points) and 67 s (bands at 15 k-points) on 16 vCPUs.", "PBEsol+U DFPT permittivity and Born charges with their ground state (64 atoms, 4 k-points, spin-polarised): 3.1 min on 16 vCPUs (AMD EPYC).", "PBEsol+U DFPT permittivity and Born charges with their ground state (64 atoms, 36 k-points, further k-points of its own for the field's response, spin-polarised): 7.3 min on 16 vCPUs (AMD EPYC).", "Together these used 58 vCPU-hours."]}}